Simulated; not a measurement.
{"formula": "Mn2O3(OH)", "space_group": "Pmc2_1", "property": "relaxed structure and formation energy", "method": {"name": "r²SCAN+U (U = 1.7 eV on Mn)", "program": "dft", "known_error": "On oxides and halides with a U in our tests, it missed measured formation enthalpies by 0.03 eV per atom and volumes by 1% on average. Its competing phases and elements may have used any of our builds. Put on one zero, their energies agreed within 0.13 meV per atom in nine of ten, but about one magnetic run in fifty ended in another state."}, "notes": ["A learned potential took the relaxation's first steps, and DFT finished it. No distortion of lower symmetry was looked for, except any that an order of spins or orbitals brings, so the crystal may be unstable against one.", "The hull is built from a list of measured and predicted phases of these elements, in the same method. Most of those were relaxed by a learned potential and then loosely by DFT, which in a few left the potential's cell as it was.", "The energies of the metals with a U, and of O₂, F₂ and Cl₂, each have a shift that is fitted to measured formation enthalpies.", "A label such as Mn1 counts that element's sites, in the structure's order.", "The formation energy is relative to Mn's fitted energy, O₂'s fitted energy and H₂ molecules.", "In our tests on oxides, the gap in r²SCAN with a U missed measured ones by 0.5 eV on average, and was about as often too wide as too narrow.", "r²SCAN+U can choose the wrong magnetic order, or give one to a crystal that really has none."], "caution": "Some of these results are doubtful; see the notes after them.", "structure": {"cell": {"a": 2.87, "b": 4.472, "c": 10.158}, "sites": [["Mn", "2a", 0, 0.2365, 0], ["Mn", "2b", 0.5, 0.2178, 0.2713], ["O", "2a", 0, 0.0245, 0.697], ["O", "2a", 0, 0.4534, 0.3276], ["O", "2b", 0.5, 0.0219, 0.9205], ["O", "2b", 0.5, 0.4085, 0.1018], ["H", "2a", 0, 0.2357, 0.7276]], "relaxed_in": "r²SCAN+U (U = 1.7 eV on Mn)", "before_relaxation": {"source": "a calculated one from the Alexandria database", "space_group": "Pmc2_1", "cell": {"a": 2.941, "b": 4.516, "c": 10.323}, "sites": [["Mn", "2a", 0, 0.2249, 0], ["Mn", "2b", 0.5, 0.229, 0.2699], ["O", "2a", 0, 0.0173, 0.6996], ["O", "2a", 0, 0.4746, 0.3263], ["O", "2b", 0.5, 0.004, 0.9252], ["O", "2b", 0.5, 0.4094, 0.0984], ["H", "2a", 0, 0.229, 0.7344]]}}, "values": {"formation_energy_eV_per_atom": -1.746, "energy_above_hull_meV_per_atom": 6, "band_gap_eV": 1.71, "gap_is_direct": false, "least_direct_gap_eV": 1.96, "density_g_per_cm3": 4.45, "volume_Å3_per_atom": 9.31, "magnetic_order": "antiferromagnetic", "kind_of_order_is_decided_in_this_method": true, "net_moment_μB_per_formula_unit": 0.0, "dimensions_of_bonding": 3, "is_polar": true, "nearest_neighbours_Å": {"O–H": 0.99, "Mn–O": 1.86}, "neighbours": {"Mn1": "6 O (4 at 1.91 to 1.93 and 2 at 2.23 to 2.32 Å) [MnO₆ octahedron, uneven bonds, angles 75 to 100°]", "Mn2": "6 O at 1.86 to 1.95 Å [MnO₆ octahedron, angles 82 to 100°]", "O1": "1 H at 0.99 Å and 3 Mn (2 at 1.95 and 1 at 2.32 Å, the nearest two 95° apart)", "O2": "1 H at 1.72 Å (bonded to another atom) and 3 Mn (2 at 1.87 and 1 at 2.23 Å, the nearest two 100° apart)", "O3": "3 Mn (1 at 1.86 and 2 at 1.91 Å)", "O4": "3 Mn (1 at 1.92 and 2 at 1.93 Å)", "H": "1 O at 0.99 Å, facing 1 O at 1.72 Å (O–H···O 162°)"}, "shortest_distances_of_other_pairs_Å": {"Mn–Mn": 2.87}, "lowest_mixture_of_other_formulas": [{"formula": "MnO(OH)", "space_group": "P2_1/c", "share_of_atoms": 0.571, "formation_energy_eV_per_atom": -1.69, "structure_is_from": "the Materials Project"}, {"formula": "MnO2", "space_group": "P4_2/mnm", "share_of_atoms": 0.429, "formation_energy_eV_per_atom": -1.836, "structure_is_from": "the Materials Project"}], "energy_above_that_mixture_meV_per_atom": 6}, "notes_on_the_results": {"notes": ["Through its 6 O, each Mn shares edges with 4 Mn, and corners with 4 Mn (Mn–O–Mn 126 to 130°).", "Another structure of this formula, one from the Materials Project in space group Pnma, lies 19 meV per atom above the crystal.", "Occupations of the d shells' natural orbitals, out of 1 for each spin, with U = 1.7 eV on Mn: Mn1, majority 0.99 × 3, 0.97, 0.46 and minority 0.26, 0.13, 0.08 × 2, 0.06; Mn2, majority 0.99 × 3, 0.49, 0.46 and minority 0.32 × 2, 0.15, 0.13, 0.11.", "The electrons with a U may settle in several states, and this is the lowest that a search found in this cell.", "The band gap is indirect, from the zone-boundary point k = (0, 0.5, 0.5) to a point near k = (0.32, 0.23, 0.5). The least direct gap lies at the zone-boundary point k = (0.5, 0, 0.5). Here k is in the reciprocal axes of the conventional cell."]}, "run_times": {"relaxation_and_ground_state": ["The learned potential PET-OMat, first guess at the structure, which DFT may not use (14 atoms): 9 s on 4 vCPUs (AMD EPYC).", "r²SCAN+U single point, 14 runs (14 atoms, spin-polarised): from 10 s (48 k-points, light settings) to 35 s (192 k-points, light settings) on 4 vCPUs (Intel Xeon), summing to 6.0 min.", "r²SCAN+U single point, 17 runs (spin-polarised): from 7 s (28 atoms, 80 k-points, light settings) to 31 s (14 atoms, 294 k-points) on 16 vCPUs, summing to 4.5 min.", "r²SCAN+U search for the lowest filling of the orbitals, 2 runs (14 atoms, 30 k-points, spin-polarised, light settings): 15 to 50 s each on 4 vCPUs (Intel Xeon).", "r²SCAN+U relaxation, 3 runs (14 atoms, spin-polarised): from 17 s (80 k-points, 6 steps) to 29 s (140 k-points, 8 steps) on 16 vCPUs (Intel Xeon), summing to 68 s.", "r²SCAN+U single point with band energies, 3 runs (14 atoms, 294 k-points, spin-polarised): from 14 s (bands at 75 k-points) to 31 s (bands at 30 k-points) on 16 vCPUs, summing to 72 s.", "Together these used 2.3 vCPU-hours."]}}